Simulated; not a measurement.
{"formula": "AcCrMoO6", "space_group": "P312", "property": "orbital make-up of the electronic states", "method": {"name": "r²SCAN+U (U = 1 eV on Cr and 2.7 eV on Mo), with Löwdin's projections of the states", "program": "our DFT code", "known_error": "In our tests on eleven compounds of Cr to Ni, VASP's U, which acts on other orbitals than our DFT code's, gave the d states 1 to 9 points more of the valence edge, in one made the lowest empty state another band's, and moved the d states' centre up by up to 0.4 eV and the anion's p down by up to 0.6 in the five where those were compared, while another choice of orbitals often changes a share by 10 to 60% of itself."}, "notes": ["Our DFT code projects the states on free atoms' orbitals, made orthogonal by Löwdin's method, and our own script averages over energy, so counts and shares are approximate.", "A shell's centre is the mean energy of the middle 80% of its filled states, over all its element's atoms, and its marks are the means around their 10% and 90% points. Its count includes its share of the bonds, so a formally empty shell has one too.", "What a shell has below the lowest energy that is counted, as in the 2s bands of N, O and F, is left out, so its count can be short.", "Energies are from the valence-band top, and states are counted down to −12 eV. A shell may have gaps between its marks, so its centre is a mean and needn't be a level. Weight in a distant band can pull a mark far out, and the centre too.", "The U lowers the filled states of the shell that it acts on and raises the empty ones, so these figures depend on its size.", "The shares of the highest filled and the lowest empty state are means over any states that are degenerate with them. Those within 0.3 eV can differ, since a flatter band nearby can outweigh that state.", "The rest of the states lies in shells that aren't named, such as most elements' outer s, or in no orbital, as between the atoms. Most metals' empty p shells aren't projected on, so their neighbours' counts and shares take in part of that weight.", "The d shell of Ac is wide enough to take in part of the neighbours' states, so its weight in the filled states can be too high.", "The f shell of Ac is empty in the free atom, so its count is mixed in from other states, and its weight in the filled states depends much on the projection.", "The values leave out spin–orbit coupling.", "The remaining notes are on the crystal's structure and ground state.", "In our tests on oxides, the gap in r²SCAN with a U missed measured ones by 0.5 eV on average, and was about as often too wide as too narrow.", "r²SCAN+U can choose the wrong magnetic order, or give one to a crystal that really has none."], "values": {"filled_shells": {"Cr 3d": {"electrons_per_atom": 4.1, "centre_eV": -2.25, "lower_mark_eV": -5.4, "upper_mark_eV": -0.3}, "Ac 6d": {"electrons_per_atom": 0.9, "centre_eV": -4.09, "lower_mark_eV": -5.9, "upper_mark_eV": -1.9}, "Ac 5f": {"electrons_per_atom": 0.4, "centre_eV": -3.36, "lower_mark_eV": -5.5, "upper_mark_eV": -1.6}, "Mo 4d": {"electrons_per_atom": 3.2, "centre_eV": -5.44, "lower_mark_eV": -6.1, "upper_mark_eV": -2.9}, "O 2p": {"electrons_per_atom": 4.8, "centre_eV": -3.45, "lower_mark_eV": -5.7, "upper_mark_eV": -1.8}}, "shares_within_0.3_eV_of_the_valence_band_top_percent": {"Cr 3d": 58, "O 2p": 35, "Mo 4d": 2, "Ac 5f": 1, "Ac 6d": 1, "the rest": 3}, "shares_within_0.3_eV_of_the_conduction_band_bottom_percent": {"Mo 4d": 61, "O 2p": 24, "Ac 6d": 6, "Cr 3d": 3, "Ac 5f": 1, "the rest": 5}, "shares_of_the_highest_filled_state_percent": {"Cr 3d": 54, "O 2p": 42, "Ac 5f": 1, "the rest": 3}, "shares_of_the_lowest_empty_state_percent": {"Mo 4d": 65, "O 2p": 17, "Ac 6d": 11, "the rest": 6}, "other_spins_edge_below_the_valence_band_top_eV": 1.37, "other_spins_edge_above_the_conduction_band_bottom_eV": 0.19, "top_and_bottom_have_opposite_spins": false}, "structure": {"cell": {"a": 5.184, "c": 5.314}, "sites": [["Cr", "1a", 0, 0, 0], ["Ac", "1d", "1/3", "2/3", 0.5], ["Mo", "1e", "2/3", "1/3", 0], ["O", "6l", 0.3416, 0.0532, 0.7958]], "relaxed_in": "r²SCAN+U (U = 1 eV on Cr and 2.7 eV on Mo)", "starting_structure": "a calculated one from the Alexandria database"}, "ground_state": {"method": "r²SCAN+U", "program": "our DFT code", "energy_above_hull_meV_per_atom": 38, "magnetic_order": "ferromagnetic"}, "run_times": {"this_property": ["Our DFT code, r²SCAN+U single point with density of states (9 atoms, 180 k-points, 1,859-point k-mesh for the density of states, spin-polarised): 41 s on 16 vCPUs (Intel Xeon)."]}}